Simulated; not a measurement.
{"formula": "ZnSnAs2", "space_group": "I-42d", "property": "the band gap in LAK, TASK, mTASK or HLE17, semilocal stand-ins for a hybrid", "method": {"name": "a meta-GGA made for gaps, starting from the crystal as relaxed in r²SCAN+rVV10", "program": "VASP 6.6.1", "settings": {"functional": "HLE17"}, "run_in": "HLE17", "in_general": "Each meta-GGA is self-consistent on the ground state's structure and magnetic order, without spin–orbit coupling. In our tests against measured gaps, mean errors for s–p semiconductors and wide-gap insulators were: TASK +0.1 and −0.5 eV, mTASK +0.4 and +0.5, LAK −0.2 and −2.4, HLE17 −0.3 and −1.7, and r²SCAN −0.6 and −2.5. All were low for oxides with empty d shells, and TASK averaged −0.7 in oxides and fluorides. VASP gives the levels, and our own scripts find the band edges. Any check in GPAW calls Libxc through a wrapper of our own for LAK and HLE17, and makes some of its PAW files afresh.", "caveats": ["HLE17's authors scaled its exchange and correlation empirically, partly to match semiconductors' measured band gaps, and this crystal may have been among those used."]}, "values": {"band_gap_in_HLE17_in_eV": 0.18, "excess_of_the_least_direct_gap_over_the_band_gap_in_HLE17_in_eV": 0}, "structure": {"cell": {"a": 5.84, "c": 11.715}, "sites": [["Zn", "4a", 0, 0, 0], ["Sn", "4b", 0, 0, 0.5], ["As", "8d", 0.2262, 0.25, 0.125]], "relaxed_in": "r²SCAN+rVV10", "starting_structure": "a measured one from the Crystallography Open Database"}, "notes_on_the_results": {"notes": ["Band gap in HLE17, by VASP, on the structure that r²SCAN+rVV10 gave: 0.18 eV, direct, at Γ.", "Band gap in r²SCAN+rVV10 itself, by our DFT code in the ground state: 0.37 eV, direct, at Γ."]}, "run_times": {"this_calculation": ["VASP, HLE17 ground state and band-edge search (8 atoms, 5×5×5 k-mesh): 1.9 min on 16 vCPUs (Intel Xeon)."]}}